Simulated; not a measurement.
{"formula": "MnAlGe", "space_group": "Pnma", "property": "lattice thermal conductivity", "of": {"temperature_K": 600}, "method": {"name": "the phonons' Boltzmann equation with three-phonon, four-phonon and isotope scattering but none by electrons or spins, and wave-like tunnelling between branches, on forces from r²SCAN", "program": "The DFT code, phono3py 4.13 and FourPhonon 1.3, with our own scripts for the force constants", "known_error": "In our test on six metals, against the lattice's part in published calculations that have the electrons' scattering, three came within 15% and three were about 2 to 4 times too high, and four carbides and nitrides that we checked for their high values were 4 to 9 times too high."}, "notes": ["The crystal is taken as perfectly ordered, and any mixing of its elements on one kind of site, as in a solid solution, would usually lower the conductivity, and greatly if their masses differ widely.", "The conductivity is a mean over directions, for the perfect lattice as it is at 0 K, whether or not that survives to this temperature.", "The force constants were fitted to the forces in 118 randomly displaced supercells, without the long-range forces of Born charges, which need a gap.", "The forces are those of the antiferromagnetic state that was calculated, at 0 K. Heat that the spins carry is left out, and so is their scattering of phonons. That scattering would lower the lattice's part, above all where the spins are disordered.", "In r²SCAN the crystal has no gap, or one of under 0.1 eV. Heat that electrons carry, which is most of a good metal's, is left out, and so is their scattering of phonons. In our test, InAs, InSb and black phosphorus, whose calculated gaps are under 0.1 eV, came within 13% of their measured conductivities. Cu, TiC and θ-TaN came within 15% of the lattice's part in published calculations that have that scattering, but W was 4 times as high. Al was about 2 to 3.5 times as high as published even without it. TiN, HfN, TaC and NbC, which were checked for their high values, were 4 to 9 times as high as published lattice parts.", "The strongest bonds set the cubic forces' share, which says little of a loosely held atom.", "The carriers' medians are weighted by the heat that each mode carries, and that of the free path needn't be the product of the other two. These medians follow whichever modes still carry the heat, so more scattering can raise them.", "Branches are counted from the lowest at each wavevector.", "The phonons' mesh has 819 wavevectors, and a listed mode's share of the heat is that of all its equivalent wavevectors together. The modes nearest Γ also stand for the longer waves that the mesh misses, so their shares, and those of the lowest frequencies, depend on the mesh.", "Tunnelling between branches is in the conductivity, and is left out of the shares of the heat and of the medians.", "The heat capacity and the diffusivity too are the vibrations' alone.", "The supercells' electrons are smeared by 0.2 eV, which weakens any anomaly that comes from the Fermi surface.", "Wavevectors q are in the reciprocal axes of the conventional cell.", "The remaining notes are on the crystal's structure and ground state.", "r²SCAN can give a metal moments that are too large, or that the real one lacks, and can choose the wrong order.", "r²SCAN's large moments on Mn made several metals' volumes over 5% too large in our tests."], "caution": "Some of these results are doubtful; see the notes after them.", "structure": {"cell": {"a": 5.808, "b": 3.643, "c": 8.214}, "sites": [["Mn", "4c", 0.1203, 0.25, 0.2448], ["Al", "4c", 0.1298, 0.25, 0.5813], ["Ge", "4c", 0.1421, 0.25, 0.9018]], "relaxed_in": "r²SCAN", "starting_structure": "a calculated one from the Alexandria database"}, "values": {"conductivity_W_per_m_K": 1.9, "conductivity_by_axis_W_per_m_K": {"a": 1.9, "b": 2.1, "c": 1.9}, "isotopically_pure_conductivity_W_per_m_K": 2.0, "conductivity_in_100_nm_grains_W_per_m_K": 1.7, "conductivity_by_axis_within_one_100_nm_grain_W_per_m_K": {"a": 1.6, "b": 1.9, "c": 1.7}, "frequency_below_which_heat_is_carried_in_100_nm_grains_cm-1": {"50%": 79, "90%": 167}, "percent_of_heat_by_the_lowest_three_branches_in_100_nm_grains": 63, "lattice_thermal_diffusivity_mm2_per_s": 0.69, "isochoric_heat_capacity_MJ_per_m3_K": 2.8, "heat_carriers": {"median_free_path_nm": 6.3, "median_speed_km_per_s": 2.8, "median_lifetime_ps": 2.1, "percent_of_heat_capacity_that_carries_half_the_heat": 1.3}, "frequency_below_which_heat_is_carried_cm-1": {"50%": 74, "90%": 158}, "percent_of_heat_by_frequency_cm-1": {"0 to 40": 22, "40 to 60": 15, "60 to 80": 20, "80 to 100": 14, "100 to 120": 10, "120 to 140": 6, "140 to 160": 4, "160 to 180": 3, "180 to 200": 3, "over 200": 4}, "percent_of_heat_by_branch": {"1": 23, "2": 21, "3": 24, "4": 5, "5": 4, "6": 2, "7 to 36": 22}, "modes_that_carry_the_most_heat": [{"branch": 3, "at": "q = (1/9, 0, 1/7)", "equivalent_wavevectors": 4, "frequency_cm-1": 46, "speed_km_per_s": 5.2, "lifetime_ps": 8.4, "percent_of_heat": 2.5}, {"branch": 2, "at": "q = (1/9, 0, 0)", "equivalent_wavevectors": 2, "frequency_cm-1": 24, "speed_km_per_s": 3.7, "lifetime_ps": 26, "percent_of_heat": 2.5}, {"branch": 3, "at": "q = (0, 1/13, 0)", "equivalent_wavevectors": 2, "frequency_cm-1": 32, "speed_km_per_s": 4.4, "lifetime_ps": 15, "percent_of_heat": 2.3}, {"branch": 3, "at": "q = (1/9, 0, 0)", "equivalent_wavevectors": 2, "frequency_cm-1": 32, "speed_km_per_s": 4.9, "lifetime_ps": 13, "percent_of_heat": 2.1}, {"branch": 3, "at": "q = (1/9, 1/13, 1/7)", "equivalent_wavevectors": 8, "frequency_cm-1": 61, "speed_km_per_s": 5.2, "lifetime_ps": 3.6, "percent_of_heat": 2.0}, {"branch": 1, "at": "q = (0, 0, 1/7)", "equivalent_wavevectors": 2, "frequency_cm-1": 20, "speed_km_per_s": 3.4, "lifetime_ps": 29, "percent_of_heat": 1.9}, {"branch": 1, "at": "q = (1/9, 1/13, 1/7)", "equivalent_wavevectors": 8, "frequency_cm-1": 32, "speed_km_per_s": 3.0, "lifetime_ps": 9.1, "percent_of_heat": 1.7}, {"branch": 3, "at": "q = (0, 1/13, 1/7)", "equivalent_wavevectors": 4, "frequency_cm-1": 49, "speed_km_per_s": 5.2, "lifetime_ps": 4.4, "percent_of_heat": 1.4}], "heat_capacity_weighted_anharmonic_linewidth_percent_of_frequency": 4.7, "cubic_forces_at_classical_thermal_displacements_percent_of_harmonic": 27, "four_phonon_percent_of_heat_carrying_phonons_scattering": 10, "tunnelling_percent_of_conductivity": 17}, "ground_state": {"method": "r²SCAN", "program": "dft", "energy_above_hull_meV_per_atom": 136, "magnetic_order": "antiferromagnetic"}, "notes_on_the_results": {"notes": ["The conductivity would be 10% higher without four-phonon scattering, and unchanged in the relaxation-time approximation.", "Our own correction for the longest sound waves, which phono3py's mesh samples poorly, gives 9% of the conductivity.", "The grains' walls are taken to scatter every phonon. The conductivity in grains includes 0.34 W/(m K) of tunnelling, which was calculated again with the walls' scattering added to the modes' widths. The values by axis within one grain include tunnelling.", "Tunnelling isn't calculated again for the mean values without four-phonon scattering and with one isotope of each element, but is held at 0.33 W/(m K).", "By the fitted force constants, the lowest optical mode at Γ is 104 cm⁻¹, moving the atoms mostly along a, with 76% of its kinetic energy on Ge and 24% on Al; and the lowest mode of the waves that double the cell, at q = (0, 0, 1/2), is 65 cm⁻¹, moving the atoms mostly along a, with 59% of its kinetic energy on Ge, 24% on Mn and 17% on Al. A mode can be low because its atoms are heavy, so these shares needn't show which atom is held most loosely.", "At 600 K its phonons are strongly damped. Heat then also shifts their frequencies, which is left out, and can change the value by a third or more.", "A separate calculation of its harmonic spectrum, by frozen waves, found no imaginary mode at its own wavevectors.", "The remaining notes are on the crystal's structure and ground state.", "Another structure of this formula, a measured one (COD 9008318) in space group P4/nmm, lies 117 meV per atom below the crystal."]}, "run_times": {"this_property": ["Drawing of randomly displaced supercells: 2 s on 4 vCPUs (AMD EPYC).", "r²SCAN single point, 122 runs (spin-polarised): from 29 s (36 atoms, 36 k-points) to 2.9 min (60 atoms, 4×4×4 k-mesh) on 16 vCPUs, summing to 1.9 h.", "phono3py and FourPhonon, phonon Boltzmann transport with three-phonon scattering and randomly sampled four-phonon processes, after a fit of force constants to given forces (12 atoms, 819 three-phonon q-points): 3.5 min on 16 vCPUs (Intel Xeon).", "Together these used 31 vCPU-hours."]}}